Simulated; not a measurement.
{"series": "Ions by the loss of CO from Fe(CO)4L (L neutral), in the gas", "what_changes": "the ligand L", "about": "These values are gathered from the members' own records, and the series may have further members that aren't given here. A pair of members is compared in the methods that have both. The methods disagree on it if two put it in opposite orders, each by more than any stated margin, and it's otherwise too close to tell if one is within that margin. Signs are counted likewise. A percentage is null where the mean size is within the margin. Agreement between methods doesn't show that they're right.", "quantities": [{"quantity": "the threshold at 0 K of dissociative ionisation, in eV", "methods_and_checks": ["A threshold is the least energy that an electron has to bring for the parts at rest, with no barrier or resonance calculated, and a negative one means that the step gives out energy. Single points in PySCF, in a triple-zeta basis with diffuse functions (quadruple zeta for CCSD(T)), on ωB97X-D3(BJ) structures, with a shared spin–orbit shift and, unless the value is vertical, zero-point energy. A member may never have been made. Each ion has the lowest form that any start reached. Other isomers weren't searched for, and may lie lower. The check that follows covers only the members that are marked as within it. On 16 measured thresholds of dissociative ionisation (of halomethanes, three hydrides and three carbonyls), ωB97M-V is off by a mean of 0.25 eV (2.1%), which passes the limit of 3% that was set beforehand, as do its trends."], "members": [{"member": "e⁻ + Fe(C2H4)(CO)4 → Fe(C2H4)(CO)3⁺ + CO + 2 e⁻ (L = C2H4, ethylene)", "note": "The methods disagree on the spin of Fe(C2H4)(CO)3⁺: the doublet is lower in r²SCAN-D4 and B2GP-PLYP-D3(BJ), by up to 0.33 eV. The relaxed Fe(C2H4)(CO)3⁺ is taken as the quartet in every method. ωB97M-V lies 0.61 eV outside the other functionals' range for this value, so the main value is unsure. In smaller compounds of transition metals where it did so, CCSD(T) usually lay towards the others. Its own record has more doubts.", "ωB97M-V": 7.73, "PBE0-D3(BJ)": 8.33, "r²SCAN-D4": 9.4, "B2GP-PLYP-D3(BJ)": 10.22}, {"member": "e⁻ + Fe(C2Me2)(CO)4 → Fe(C2Me2)(CO)3⁺ + CO + 2 e⁻ (L = C2Me2, 2-butyne)", "note": "The methods disagree on the spin of Fe(C2Me2)(CO)3⁺: the doublet is lower in r²SCAN-D4 and B2GP-PLYP-D3(BJ), by up to 0.16 eV. The relaxed Fe(C2Me2)(CO)3⁺ is taken as the quartet in every method. ωB97M-V lies 0.58 eV outside the other functionals' range for this value, so the main value is unsure. In smaller compounds of transition metals where it did so, CCSD(T) usually lay towards the others. Its own record has more doubts.", "ωB97M-V": 7.27, "PBE0-D3(BJ)": 7.85, "r²SCAN-D4": 8.84, "B2GP-PLYP-D3(BJ)": 9.71}, {"member": "e⁻ + Fe(CO)5 → Fe(CO)4⁺ + CO + 2 e⁻ (L = CO, carbonyl)", "note": "It's within the check. ωB97M-V's threshold for Fe(CO)4⁺ + CO is 0.86 eV (10%) below the measured value that our check had for this molecule. CCSD(T) is within 0.42 eV of it. The methods disagree on the spin of Fe(CO)4⁺: the quartet is lower in ωB97M-V, by up to 0.05 eV. The relaxed Fe(CO)4⁺ is taken as the doublet in every method. Its own record has more doubts.", "ωB97M-V": 8.29, "PBE0-D3(BJ)": 8.87, "r²SCAN-D4": 9.61, "B2GP-PLYP-D3(BJ)": 10.93, "CCSD(T)": 9.3}, {"member": "e⁻ + Fe(CO)4(N2) → Fe(CO)3(N2)⁺ + CO + 2 e⁻ (L = N2, dinitrogen)", "note": "It's within the check. The methods disagree on the spin of Fe(CO)3(N2)⁺: the doublet is lower in r²SCAN-D4 and B2GP-PLYP-D3(BJ), by up to 0.26 eV. The relaxed Fe(CO)3(N2)⁺ is taken as the quartet in every method. ωB97M-V lies 0.70 eV outside the other functionals' range for this value, so the main value is unsure. In smaller compounds of transition metals where it did so, CCSD(T) usually lay towards the others. Its own record has more doubts.", "ωB97M-V": 7.59, "PBE0-D3(BJ)": 8.28, "r²SCAN-D4": 9.4, "B2GP-PLYP-D3(BJ)": 10.17}, {"member": "e⁻ + Fe(CO)4(CNMe) → Fe(CO)3(CNMe)⁺ + CO + 2 e⁻ (L = CNMe, methyl isocyanide)", "note": "It's within the check. ωB97M-V lies 0.54 eV outside the other functionals' range for this value, so the main value is unsure. In smaller compounds of transition metals where it did so, CCSD(T) usually lay towards the others. The double hybrid lies 1.29 eV outside the other functionals' range for this value. Either side may be wrong, as where one determinant describes a species badly. Its own record has more doubts.", "ωB97M-V": 7.45, "PBE0-D3(BJ)": 8.0, "r²SCAN-D4": 8.7, "B2GP-PLYP-D3(BJ)": 9.98}, {"member": "e⁻ + Fe(CO)4(PF3) → Fe(CO)3(PF3)⁺ + CO + 2 e⁻ (L = PF3, trifluorophosphine)", "note": "The methods disagree on the spin of Fe(CO)3(PF3)⁺: the quartet is lower in ωB97M-V, by up to 0.05 eV. The relaxed Fe(CO)3(PF3)⁺ is taken as the doublet in every method. ωB97M-V lies 0.48 eV outside the other functionals' range for this value, so the main value is unsure. In smaller compounds of transition metals where it did so, CCSD(T) usually lay towards the others. Its own record has more doubts.", "ωB97M-V": 8.5, "PBE0-D3(BJ)": 8.98, "r²SCAN-D4": 9.63, "B2GP-PLYP-D3(BJ)": 11.06}, {"member": "e⁻ + Fe(CO)4(PH3) → Fe(CO)3(PH3)⁺ + CO + 2 e⁻ (L = PH3, phosphine)", "note": "The methods disagree on the spin of Fe(CO)3(PH3)⁺: the quartet is lower in ωB97M-V, by up to 0.10 eV. The relaxed Fe(CO)3(PH3)⁺ is taken as the doublet in every method. ωB97M-V lies 0.49 eV outside the other functionals' range for this value, so the main value is unsure. In smaller compounds of transition metals where it did so, CCSD(T) usually lay towards the others. Its own record has more doubts.", "ωB97M-V": 7.78, "PBE0-D3(BJ)": 8.27, "r²SCAN-D4": 8.97, "B2GP-PLYP-D3(BJ)": 10.33}, {"member": "e⁻ + Fe(CO)4(NH3) → Fe(CO)3(NH3)⁺ + CO + 2 e⁻ (L = NH3, ammine)", "note": "The methods disagree on the spin of Fe(CO)3(NH3)⁺: the doublet is lower in r²SCAN-D4 and B2GP-PLYP-D3(BJ), by up to 0.24 eV. The relaxed Fe(CO)3(NH3)⁺ is taken as the quartet in every method. ωB97M-V lies 0.58 eV outside the other functionals' range for this value, so the main value is unsure. In smaller compounds of transition metals where it did so, CCSD(T) usually lay towards the others. Its own record has more doubts.", "ωB97M-V": 7.01, "PBE0-D3(BJ)": 7.59, "r²SCAN-D4": 8.64, "B2GP-PLYP-D3(BJ)": 9.39}, {"member": "e⁻ + Fe(CO)4(NMe3) → Fe(CO)3(NMe3)⁺ + CO + 2 e⁻ (L = NMe3, trimethylamine)", "note": "The methods disagree on the spin of Fe(CO)3(NMe3)⁺: the doublet is lower in r²SCAN-D4 and B2GP-PLYP-D3(BJ), by up to 0.15 eV. The relaxed Fe(CO)3(NMe3)⁺ is taken as the quartet in every method. ωB97M-V lies 0.51 eV outside the other functionals' range for this value, so the main value is unsure. In smaller compounds of transition metals where it did so, CCSD(T) usually lay towards the others. Its own record has more doubts.", "ωB97M-V": 6.88, "PBE0-D3(BJ)": 7.39, "r²SCAN-D4": 8.39, "B2GP-PLYP-D3(BJ)": 9.23}, {"member": "e⁻ + Fe(CO)4(NCMe) → Fe(CO)3(NCMe)⁺ + CO + 2 e⁻ (L = NCMe, acetonitrile)", "note": "The methods disagree on the spin of Fe(CO)3(NCMe)⁺: the doublet is lower in r²SCAN-D4 and B2GP-PLYP-D3(BJ), by up to 0.28 eV. The relaxed Fe(CO)3(NCMe)⁺ is taken as the quartet in every method. ωB97M-V lies 0.61 eV outside the other functionals' range for this value, so the main value is unsure. In smaller compounds of transition metals where it did so, CCSD(T) usually lay towards the others. Its own record has more doubts.", "ωB97M-V": 6.79, "PBE0-D3(BJ)": 7.4, "r²SCAN-D4": 8.43, "B2GP-PLYP-D3(BJ)": 9.28}, {"member": "e⁻ + Fe(CO)4(OH2) → Fe(CO)3(OH2)⁺ + CO + 2 e⁻ (L = OH2, aqua)", "note": "The methods disagree on the spin of Fe(CO)3(OH2)⁺: the doublet is lower in r²SCAN-D4, by up to 0.18 eV. The relaxed Fe(CO)3(OH2)⁺ is taken as the quartet in every method. ωB97M-V lies 0.55 eV outside the other functionals' range for this value, so the main value is unsure. In smaller compounds of transition metals where it did so, CCSD(T) usually lay towards the others. Its own record has more doubts.", "ωB97M-V": 6.93, "PBE0-D3(BJ)": 7.48, "r²SCAN-D4": 8.54, "B2GP-PLYP-D3(BJ)": 9.15}, {"member": "e⁻ + Fe(CO)4(SMe2) → Fe(CO)3(SMe2)⁺ + CO + 2 e⁻ (L = SMe2, dimethyl sulfide)", "note": "The methods disagree on the spin of Fe(CO)3(SMe2)⁺: the quartet is lower in ωB97M-V, by up to 0.11 eV. The relaxed Fe(CO)3(SMe2)⁺ is taken as the doublet in every method. ωB97M-V lies 0.45 eV outside the other functionals' range for this value, so the main value is unsure. In smaller compounds of transition metals where it did so, CCSD(T) usually lay towards the others. Its own record has more doubts.", "ωB97M-V": 7.41, "PBE0-D3(BJ)": 7.87, "r²SCAN-D4": 8.53, "B2GP-PLYP-D3(BJ)": 9.7}], "agreement": {"margin": 0.05, "all methods": {"on_each_member's_sign": {"agree": 12, "disagree": 0}, "on_each_pair's_order": {"agree": 54, "disagree": 7, "too_close_to_tell": 5}}, "PBE0-D3(BJ) against ωB97M-V": {"on_each_member's_sign": {"agree": 12, "disagree": 0}, "on_each_pair's_order": {"agree": 59, "disagree": 0, "too_close_to_tell": 7}, "mean_difference": 0.557, "mean_absolute_difference_as_percent_of_the_mean_size": 7.5, "mean_absolute_difference_in_changes_between_members_as_percent_of_their_mean_size": 11.7}, "r²SCAN-D4 against ωB97M-V": {"on_each_member's_sign": {"agree": 12, "disagree": 0}, "on_each_pair's_order": {"agree": 55, "disagree": 4, "too_close_to_tell": 7}, "mean_difference": 1.45, "mean_absolute_difference_as_percent_of_the_mean_size": 19.5, "mean_absolute_difference_in_changes_between_members_as_percent_of_their_mean_size": 43.8}, "B2GP-PLYP-D3(BJ) against ωB97M-V": {"on_each_member's_sign": {"agree": 12, "disagree": 0}, "on_each_pair's_order": {"agree": 59, "disagree": 1, "too_close_to_tell": 6}, "mean_difference": 2.46, "mean_absolute_difference_as_percent_of_the_mean_size": 32.9, "mean_absolute_difference_in_changes_between_members_as_percent_of_their_mean_size": 23.4}}}, {"quantity": "the threshold at 0 K of dissociative attachment, with the electron on what remains, in eV", "methods_and_checks": ["A threshold is the least energy that an electron has to bring for the parts at rest, with no barrier or resonance calculated, and a negative one means that the step gives out energy. Single points in PySCF, in a triple-zeta basis with diffuse functions (quadruple zeta for CCSD(T)), on ωB97X-D3(BJ) structures, with a shared spin–orbit shift and, unless the value is vertical, zero-point energy. A member may never have been made. Each ion has the lowest form that any start reached. Other isomers weren't searched for, and may lie lower. Thresholds of attachment aren't checked against measurements."], "members": [{"member": "e⁻ + Fe(C2H4)(CO)4 → Fe(C2H4)(CO)3⁻ + CO (L = C2H4, ethylene)", "note": "The double hybrid lies 1.88 eV outside the other functionals' range for this value. Either side may be wrong, as where one determinant describes a species badly. In the reference determinant of B2GP-PLYP-D3(BJ), Fe(C2H4)(CO)3⁻ is a mixture of spins (⟨S²⟩ is 1.91, against 0.75 for a pure doublet), which makes B2GP-PLYP-D3(BJ) less sure.", "ωB97M-V": -0.51, "PBE0-D3(BJ)": -0.57, "r²SCAN-D4": -0.58, "B2GP-PLYP-D3(BJ)": 1.37}, {"member": "e⁻ + Fe(C2Me2)(CO)4 → Fe(C2Me2)(CO)3⁻ + CO (L = C2Me2, 2-butyne)", "note": "The double hybrid lies 1.71 eV outside the other functionals' range for this value. Either side may be wrong, as where one determinant describes a species badly. In the reference determinant of B2GP-PLYP-D3(BJ), Fe(C2Me2)(CO)3⁻ is a mixture of spins (⟨S²⟩ is 1.82, against 0.75 for a pure doublet), which makes B2GP-PLYP-D3(BJ) less sure.", "ωB97M-V": -0.75, "PBE0-D3(BJ)": -0.81, "r²SCAN-D4": -0.83, "B2GP-PLYP-D3(BJ)": 0.96}, {"member": "e⁻ + Fe(CO)5 → Fe(CO)4⁻ + CO (L = CO, carbonyl)", "note": "The double hybrid lies 1.88 eV outside the other functionals' range for this value. Either side may be wrong, as where one determinant describes a species badly. In the reference determinant of CCSD(T), Fe(CO)4⁻ is a mixture of spins (⟨S²⟩ is 1.12, against 0.75 for a pure doublet), which makes CCSD(T) and B2GP-PLYP-D3(BJ) less sure.", "ωB97M-V": -0.59, "PBE0-D3(BJ)": -0.6, "r²SCAN-D4": -0.72, "B2GP-PLYP-D3(BJ)": 1.29, "CCSD(T)": -0.51}, {"member": "e⁻ + Fe(CO)4(N2) → Fe(CO)3(N2)⁻ + CO (L = N2, dinitrogen)", "note": "The double hybrid lies 2.04 eV outside the other functionals' range for this value. Either side may be wrong, as where one determinant describes a species badly. In the reference determinant of B2GP-PLYP-D3(BJ), Fe(CO)3(N2)⁻ is a mixture of spins (⟨S²⟩ is 2.10, against 0.75 for a pure doublet), which makes B2GP-PLYP-D3(BJ) less sure.", "ωB97M-V": -0.42, "PBE0-D3(BJ)": -0.59, "r²SCAN-D4": -0.78, "B2GP-PLYP-D3(BJ)": 1.61}, {"member": "e⁻ + Fe(CO)4(CNMe) → Fe(CO)3(CNMe)⁻ + CO (L = CNMe, methyl isocyanide)", "note": "The double hybrid lies 2.20 eV outside the other functionals' range for this value. Either side may be wrong, as where one determinant describes a species badly. In the reference determinant of B2GP-PLYP-D3(BJ), Fe(CO)3(CNMe)⁻ is a mixture of spins (⟨S²⟩ is 1.97, against 0.75 for a pure doublet), which makes B2GP-PLYP-D3(BJ) less sure.", "ωB97M-V": -0.01, "PBE0-D3(BJ)": -0.03, "r²SCAN-D4": -0.18, "B2GP-PLYP-D3(BJ)": 2.19}, {"member": "e⁻ + Fe(CO)4(PF3) → Fe(CO)3(PF3)⁻ + CO (L = PF3, trifluorophosphine)", "note": "The double hybrid lies 1.66 eV outside the other functionals' range for this value. Either side may be wrong, as where one determinant describes a species badly. In the reference determinant of B2GP-PLYP-D3(BJ), Fe(CO)3(PF3)⁻ is a mixture of spins (⟨S²⟩ is 1.55, against 0.75 for a pure doublet), which makes B2GP-PLYP-D3(BJ) less sure.", "ωB97M-V": -0.82, "PBE0-D3(BJ)": -0.76, "r²SCAN-D4": -0.81, "B2GP-PLYP-D3(BJ)": 0.9}, {"member": "e⁻ + Fe(CO)4(PH3) → Fe(CO)3(PH3)⁻ + CO (L = PH3, phosphine)", "note": "In the reference determinant of B2GP-PLYP-D3(BJ), Fe(CO)3(PH3)⁻ is a mixture of spins (⟨S²⟩ is 1.06, against 0.75 for a pure doublet), which makes B2GP-PLYP-D3(BJ) less sure.", "ωB97M-V": -0.08, "PBE0-D3(BJ)": -0.03, "r²SCAN-D4": -0.07, "B2GP-PLYP-D3(BJ)": 0.23}, {"member": "e⁻ + Fe(CO)4(NH3) → Fe(CO)3(NH3)⁻ + CO (L = NH3, ammine)", "note": "The double hybrid lies 2.25 eV outside the other functionals' range for this value. Either side may be wrong, as where one determinant describes a species badly. In ωB97M-V, Fe(CO)3(NH3)⁻ is a mixture of spins (⟨S²⟩ is 0.91, against 0.75 for a pure doublet), and no energy is corrected for that.", "ωB97M-V": 0.49, "PBE0-D3(BJ)": 0.48, "r²SCAN-D4": 0.47, "B2GP-PLYP-D3(BJ)": 2.75}, {"member": "e⁻ + Fe(CO)4(NMe3) → Fe(CO)3(NMe3)⁻ + CO (L = NMe3, trimethylamine)", "note": "The double hybrid lies 2.30 eV outside the other functionals' range for this value. Either side may be wrong, as where one determinant describes a species badly. In ωB97M-V, Fe(CO)3(NMe3)⁻ is a mixture of spins (⟨S²⟩ is 0.92, against 0.75 for a pure doublet), and no energy is corrected for that.", "ωB97M-V": 0.42, "PBE0-D3(BJ)": 0.36, "r²SCAN-D4": 0.36, "B2GP-PLYP-D3(BJ)": 2.72}, {"member": "e⁻ + Fe(CO)4(NCMe) → Fe(CO)3(NCMe)⁻ (rearranged) + CO (L = NCMe, acetonitrile)", "note": "Fe(CO)3(NCMe)⁻ has 1 stretched or broken Fe–N bond (3.14 Å), 1 stretched or broken C–C bond (2.74 Å) and 2 new Fe–C contacts at a bonding distance (1.98, 2.05 Å). So this value isn't comparable with an intact ion's. That form came from a start with a ligand already split, which anions with most other ligands didn't have. ωB97M-V lies 0.32 eV outside the other functionals' range for this value, so the main value is unsure. In smaller compounds of transition metals where it did so, CCSD(T) usually lay towards the others. The double hybrid lies 0.88 eV outside the other functionals' range for this value. Either side may be wrong, as where one determinant describes a species badly. Its own record has more doubts.", "ωB97M-V": -0.98, "PBE0-D3(BJ)": -0.65, "r²SCAN-D4": -0.61, "B2GP-PLYP-D3(BJ)": 0.27}, {"member": "e⁻ + Fe(CO)4(OH2) → Fe(CO)3(OH2)⁻ (as loosely held pieces) + CO (L = OH2, aqua)", "note": "Fe(CO)3(OH2)⁻ has 1 stretched or broken Fe–O bond (2.97 Å). Without the long bond, its pieces are C3FeO3 (Hirshfeld charge -0.98) and OH2 (Hirshfeld charge -0.02). So this value isn't comparable with an intact ion's. The methods disagree on the spin of Fe(CO)3(OH2)⁻: the quartet is lower in B2GP-PLYP-D3(BJ), by up to 0.68 eV. The relaxed Fe(CO)3(OH2)⁻ is taken as the doublet in every method. The double hybrid lies 2.92 eV outside the other functionals' range for this value. Either side may be wrong, as where one determinant describes a species badly. Its own record has more doubts.", "ωB97M-V": -0.07, "PBE0-D3(BJ)": -0.17, "r²SCAN-D4": -0.09, "B2GP-PLYP-D3(BJ)": 2.85}, {"member": "e⁻ + Fe(CO)4(SMe2) → Fe(CO)3(SMe2)⁻ (rearranged) + CO (L = SMe2, dimethyl sulfide)", "note": "Fe(CO)3(SMe2)⁻ has 1 stretched or broken C–S bond (2.86 Å) and 1 new Fe–C contact at a bonding distance (2.06 Å). So this value isn't comparable with an intact ion's. That form came from a start with a ligand already split, which anions with most other ligands didn't have. The double hybrid lies 1.18 eV outside the other functionals' range for this value. Either side may be wrong, as where one determinant describes a species badly. In the reference determinant of B2GP-PLYP-D3(BJ), Fe(CO)3(SMe2)⁻ is a mixture of spins (⟨S²⟩ is 1.05, against 0.75 for a pure doublet), which makes B2GP-PLYP-D3(BJ) less sure.", "ωB97M-V": -0.8, "PBE0-D3(BJ)": -0.56, "r²SCAN-D4": -0.56, "B2GP-PLYP-D3(BJ)": 0.63}], "agreement": {"margin": 0.05, "all methods": {"on_each_member's_sign": {"agree": 2, "disagree": 10}, "on_each_pair's_order": {"agree": 36, "disagree": 21, "too_close_to_tell": 9}}, "PBE0-D3(BJ) against ωB97M-V": {"on_each_member's_sign": {"agree": 10, "disagree": 0, "too_close_to_tell": 2}, "on_each_pair's_order": {"agree": 52, "disagree": 2, "too_close_to_tell": 12}, "mean_difference": 0.0158, "mean_absolute_difference_as_percent_of_the_mean_size": 19.7, "mean_absolute_difference_in_changes_between_members_as_percent_of_their_mean_size": 26.7}, "r²SCAN-D4 against ωB97M-V": {"on_each_member's_sign": {"agree": 11, "disagree": 0, "too_close_to_tell": 1}, "on_each_pair's_order": {"agree": 47, "disagree": 10, "too_close_to_tell": 9}, "mean_difference": -0.0233, "mean_absolute_difference_as_percent_of_the_mean_size": 25.9, "mean_absolute_difference_in_changes_between_members_as_percent_of_their_mean_size": 35.2}, "B2GP-PLYP-D3(BJ) against ωB97M-V": {"on_each_member's_sign": {"agree": 2, "disagree": 9, "too_close_to_tell": 1}, "on_each_pair's_order": {"agree": 52, "disagree": 9, "too_close_to_tell": 5}, "mean_difference": 1.82, "mean_absolute_difference_as_percent_of_the_mean_size": 368.5, "mean_absolute_difference_in_changes_between_members_as_percent_of_their_mean_size": 125.0}}}]}